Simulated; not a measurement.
{"formula": "CaZn(CO3)2", "space_group": "R-3", "property": "electric field gradients and quadrupole couplings", "method": {"name": "r²SCAN", "program": "dft", "known_error": "In our tests on 74 crystals, 83 quadrupole couplings of various elements lay typically 10% from the measured ones, and within 25% four times in five, though small ones can be far off."}, "notes": ["The gradients are for atoms at rest. Vzz is the tensor's principal value of largest size. A coupling is the size of eQVzz/h, for the isotope's tabulated quadrupole moment Q (Stone, IAEA, INDC(NDS)-0833, 2021).", "The remaining notes are on the crystal's structure and ground state.", "The gap in r²SCAN is typically 20 to 30% too narrow, by our tests."], "caution": "Some of these results are doubtful; see the notes after them.", "values": {"sites": {"Ca": {"Vzz_1e21_V_per_m2": -1.97, "asymmetry": 0.0, "isotope": "43Ca", "quadrupole_coupling_size_MHz": 1.95, "highest_NQR_line_MHz": 0.417}, "Zn": {"Vzz_1e21_V_per_m2": -0.53, "asymmetry": 0.0, "Vzz_axis": "along c", "isotope": "67Zn", "quadrupole_coupling_size_MHz": 1.57, "highest_NQR_line_MHz": 0.472}, "C": {"Vzz_1e21_V_per_m2": 3.02, "asymmetry": 0.0}, "O": {"Vzz_1e21_V_per_m2": 12.3, "asymmetry": 0.95, "isotope": "17O", "quadrupole_coupling_size_MHz": 7.63, "highest_NQR_line_MHz": 2.03}}}, "structure": {"cell": {"a": 4.811, "c": 16.013}, "sites": [["Ca", "3a", 0, 0, 0], ["Zn", "3b", 0, 0, 0.5], ["C", "6c", 0, 0, 0.2423], ["O", "18f", 0.0278, 0.28, 0.2437]], "relaxed_in": "r²SCAN", "starting_structure": "a calculated one from the Materials Project"}, "ground_state": {"method": "r²SCAN", "program": "dft", "energy_above_hull_meV_per_atom": 1, "magnetic_order": "none"}, "notes_on_the_results": {"notes": ["Where the asymmetry is near 1, Vzz's sign and axis say little."]}, "run_times": {"this_property": ["r²SCAN single point with electric field gradients (10 atoms, 432 k-points): 11 s on 4 vCPUs (Intel Xeon)."]}}